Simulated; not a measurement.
{"formula": "Eu(OH)3", "space_group": "P6_3/m", "property": "a calculation that gave no result", "of": {"calculation": "Bader's analysis"}, "method": {"name": "Bader's analysis, for the crystal as relaxed in r²SCAN", "program": "dft"}, "notes": ["The remaining notes are on the crystal's structure and ground state.", "r²SCAN puts Eu's filled 4f levels too high, which narrows the gap of a compound of divalent Eu or closes it, and its volume can be 5% too small. It also binds trivalent Eu too weakly, by about 0.6 eV for each Eu atom beyond its usual error, in our test against measurement.", "Beside the open 4f shell of trivalent Ce, Eu or Yb, the gap in r²SCAN usually opens at the 4f levels, and was 4 to 8 times too narrow in our tests on five oxides.", "r²SCAN can choose the wrong magnetic order, or give one to a crystal that really has none."], "caution": "The crystal's structure or ground state is in some doubt; see the notes after the results.", "structure": {"cell": {"a": 6.36, "c": 3.643}, "sites": [["Eu", "2c", "1/3", "2/3", 0.25], ["O", "6h", 0.3935, 0.0833, 0.25], ["H", "6h", 0.2762, 0.137, 0.25]], "relaxed_in": "r²SCAN", "starting_structure": "a calculated one from the Alexandria database"}, "ground_state": {"method": "r²SCAN", "program": "dft", "energy_above_hull_meV_per_atom": 0, "magnetic_order": "ferromagnetic", "kind_of_order_is_decided_in_this_method": false}, "notes_on_the_results": {"notes": ["The DFT code has no result, since this run didn't finish.", "The remaining notes are on the crystal's structure and ground state.", "Learned potentials relaxed some other structures of this formula and put them higher, and DFT didn't calculate them, so one may still be lower.", "Its Eu has a moment of about 6 μB, which marks it as trivalent, or nearly so. The real trivalent ion has no moment in its ground state, since its orbital moment, which is left out here, cancels its spin. r²SCAN also puts its one empty majority-spin 4f level at or just above the Fermi level, which closes any real gap or makes it far too narrow.", "The magnetic order is undecided, since the lowest states are too close to rank with confidence.", "A distortion to a lower symmetry strains the crystal by up to 0.5% and shifts atoms by up to 0.04 Å, which is averaged out in the structure that is given."]}, "run_times": {"this_calculation": ["r²SCAN single point with Bader charges, stopped by an error, 3 runs (14 atoms, 288 k-points, spin-polarised): 47 to 81 s each on 16 vCPUs, summing to 3.1 min."]}}